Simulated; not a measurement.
{"formula": "Pt2AgAu4", "space_group": "P1", "property": "orbital make-up of the electronic states", "method": {"name": "r²SCAN, with Löwdin's projections of the states", "program": "our DFT code", "known_error": "In our tests on 61 crystals, our DFT code and VASP agreed within 0.05 eV on a centre and 1 point on a share nine times in ten, but another choice of orbitals often changes a share by 10 to 60% of itself, and typically moves a centre by 0.1 eV, or by 0.3 for an early metal's d and 0.7 for a metal's p."}, "notes": ["Our DFT code projects the states on free atoms' orbitals, made orthogonal by Löwdin's method, and our own script averages over energy, so counts and shares are approximate.", "A shell's centre is the mean energy of the middle 80% of its filled states, over all its element's atoms, and its marks are the means around their 10% and 90% points. Its count includes its share of the bonds, so a formally empty shell has one too.", "Energies are from the Fermi level, and states are counted down to −12 eV. A shell may have gaps between its marks, so its centre is a mean and needn't be a level. Weight in a distant band can pull a mark far out, and the centre too.", "Densities of states are of both spins, and are converged to about 5%, except beside narrow peaks and in dips. Those at the Fermi level are averaged over about 0.1 eV, so beside a steep edge they take in its tail.", "The rest of the states lies in shells that aren't named, such as most elements' outer s, or in no orbital, as between the atoms. Most metals' empty p shells aren't projected on, so their neighbours' counts and shares take in part of that weight.", "These states are calculated without spin–orbit coupling, which would split Au 5d and Pt 5d."], "values": {"filled_shells": {"Pt 5d": {"electrons_per_atom": 9.2, "centre_eV": -2.6, "lower_mark_eV": -5.5, "upper_mark_eV": -0.8}, "Ag 4d": {"electrons_per_atom": 9.8, "centre_eV": -4.46, "lower_mark_eV": -6.1, "upper_mark_eV": -2.5}, "Au 5d": {"electrons_per_atom": 9.7, "centre_eV": -4.3, "lower_mark_eV": -6.3, "upper_mark_eV": -1.9}}, "states_at_the_fermi_level_per_eV_per_atom": 0.36, "mean_states_per_eV_per_atom_in_ranges_from_the_fermi_level": {"−1.5 to 0 eV": 0.88, "−0.3 to 0 eV": 0.35, "0 to 0.3 eV": 0.37, "0 to 1.5 eV": 0.31}, "shares_at_the_fermi_level_percent": {"Pt 5d": 47, "Au 5d": 15, "Ag 4d": 2, "the rest": 36}, "states_at_the_fermi_level_per_eV_per_atom_of_its_element": {"Pt 5d": 0.6, "Ag 4d": 0.054, "Au 5d": 0.094}}, "structure": {"cell": {"a": 4.976, "b": 6.419, "c": 7.594, "alpha": 85.23, "beta": 77.49, "gamma": 82.55}, "sites": [["Pt", "1a", 0, 0, 0], ["Pt", "1a", 0.1388, 0.7245, 0.724], ["Pt", "1a", 0.5709, 0.8551, 0.8617], ["Pt", "1a", 0.8586, 0.2822, 0.2863], ["Ag", "1a", 0.2834, 0.4318, 0.4327], ["Ag", "1a", 0.4299, 0.1415, 0.1448], ["Au", "1a", 0.0718, 0.8612, 0.3593], ["Au", "1a", 0.2171, 0.5745, 0.0751], ["Au", "1a", 0.3513, 0.2867, 0.7905], ["Au", "1a", 0.4968, 0.0012, 0.504], ["Au", "1a", 0.6483, 0.7121, 0.2174], ["Au", "1a", 0.7126, 0.5709, 0.5775], ["Au", "1a", 0.7887, 0.4273, 0.9346], ["Au", "1a", 0.9213, 0.1426, 0.6457]], "relaxed_in": "r²SCAN", "starting_structure": "a calculated one from the Alexandria database"}, "ground_state": {"method": "r²SCAN", "program": "our DFT code", "energy_above_hull_meV_per_atom": 30, "magnetic_order": "none"}, "notes_on_the_results": {"notes": ["Within 1.5 eV of the Fermi level the density of states, per eV and atom and averaged over about 0.1 eV, is highest (1.46) at −1.25 eV. Within 1.5 eV of the Fermi level it is lowest (0.28) at +0.95 eV."]}, "run_times": {"this_property": ["Our DFT code, r²SCAN single point with density of states (14 atoms, 240 k-points, 1,386-point k-mesh for the density of states): 7.5 min on 16 vCPUs (Intel Xeon)."]}}